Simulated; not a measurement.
{"formula": "Sr3PtSb2", "space_group": "Pnma", "property": "band gap", "method": {"name": "HSE06, without phonons or spin–orbit coupling, but for the values that name the coupling", "program": "dft", "known_error": "In our tests on nine compounds of Pd, Pt or Ir without moments, none an oxide, fluoride or chloride, HSE06 missed the measured gap by 0.3 eV on average, either way."}, "notes": ["HSE06's band edges were sought on its k-mesh, at points where the ground state's bands lie at or near their edges, and where its own levels pointed to a narrower gap. So a place that symmetry doesn't fix is usually taken from those bands, and is only rough.", "The change that spin–orbit coupling makes to the gap is from HSE06 made self-consistent with it.", "Coordinates of k are in the reciprocal axes of the conventional cell.", "The remaining notes are on the crystal's structure and ground state.", "The ground state's band edges weren't searched for again with spin–orbit coupling, so its gap with that may be too wide. The ground state's two gaps alone don't show whether spin–orbit coupling has inverted the bands."], "caution": "Some of these results are doubtful; see the notes after them.", "values": {"band_gap_eV": 0.37, "gap_type": "indirect", "valence_top_at": "near k = (0, 0, 0.33)", "conduction_bottom_at": "near k = (0.33, 0, 0)", "least_direct_gap_eV": 0.41, "least_direct_gap_at": "near k = (0.33, 0, 0)", "band_gap_with_spin_orbit_eV": 0.39, "least_direct_gap_with_spin_orbit_eV": 0.43}, "structure": {"cell": {"a": 12.806, "b": 4.7, "c": 12.503}, "sites": [["Sr", "4c", 0.0559, 0.25, 0.1227], ["Sr", "4c", 0.2248, 0.25, 0.8003], ["Sr", "4c", 0.3843, 0.25, 0.0496], ["Pt", "4c", 0.1226, 0.25, 0.3645], ["Sb", "4c", 0.301, 0.25, 0.4931], ["Sb", "4c", 0.4838, 0.25, 0.8077]], "relaxed_in": "r²SCAN+rVV10", "starting_structure": "a calculated one from the Alexandria database"}, "ground_state": {"method": "r²SCAN+rVV10", "program": "dft", "energy_above_hull_meV_per_atom": 14, "band_gap_eV": 0.09, "band_gap_with_spin_orbit_eV": 0.13, "magnetic_order": "none"}, "notes_on_the_results": {"notes": ["At their nearest, the two edges' k-points lie 0.23 Å⁻¹ apart.", "In so narrow a gap the coupling may have inverted the bands, which this calculation doesn't check."]}, "run_times": {"this_property": ["HSE06 single point with band energies, 6 runs (24 atoms, 12 k-points): from 37 s (bands at 6 k-points) to 63 s (bands at 9 k-points) on 32 vCPUs, summing to 4.4 min.", "HSE06 single point with band energies, 3 runs (24 atoms, 6 k-points): from 30 s (bands at 7 k-points) to 62 s (bands at 4 k-points) on 16 vCPUs, summing to 2.1 min.", "HSE06+SOC single point with band energies, 3 runs (24 atoms, 12 k-points): from 3.2 min (bands at 2 k-points) to 5.2 min (bands at 8 k-points) on 32 vCPUs (AMD EPYC), summing to 13 min.", "Together these used 10 vCPU-hours."]}}